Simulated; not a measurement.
{"formula": "CuN3", "space_group": "I4_1/a", "property": "relaxed structure and ground state", "method": {"name": "AM05", "program": "VASP 6.6.1", "in_general": "The crystal is relaxed with density functional theory in VASP, a plane-wave PAW code, using AM05, a GGA functional, with spin. DFT starts from a learned potential's guess (PET-MAD or PET-OMat) where that lies near the starting structure, and from the starting structure too where the guess goes far. A few collinear magnetic orders are tried wherever a moment survives, and the relaxation keeps the starting symmetry unless such an order lowers it. All this is at 0 K, for perfectly ordered crystals, without zero-point energy, spin–orbit coupling, a Hubbard U or long-range dispersion forces. VASP gives the energies, forces and stresses, and our own optimiser moves the atoms and the cell, with the stress corrected for the finite cutoff.", "caveats": ["H₂ and N₂ may have been run in smaller boxes in this functional, which moves their energies by about 4 and 3 meV per atom."]}, "structure": {"origin_choice": 2, "cell": {"a": 16.452, "c": 5.813}, "sites": [["Cu", "8c", 0, 0, 0], ["N", "8d", 0, 0, 0.5], ["N", "16f", 0.0055, 0.0117, 0.3021]], "relaxed_in": "AM05", "starting_structure": "a measured one from the Crystallography Open Database", "before_relaxation": {"space_group": "I4_1/a", "origin_choice": 2, "cell": {"a": 8.653, "c": 5.594}, "sites": [["Cu", "8c", 0, 0, 0], ["N", "8d", 0, 0, 0.5], ["N", "16f", 0.077, 0.077, 0.375]]}}, "values": {"volume_Å3_per_atom": 49.17, "density_g_per_cm3": 0.89, "formation_energy_eV_per_atom": 0.555, "band_gap_eV": 2.82, "least_direct_gap_eV": 2.82, "magnetic_order": "none"}, "measured": ["The calculation began from the structure of COD 2310148 (Wilsdorf, Acta Crystallographica, 1948, doi:10.1107/S0365110X48000314)."], "notes_on_the_results": {"notes": ["Relaxed CuN₃: space group I4_1/a, 16 atoms in the primitive cell, 49.17 Å³ per atom, 0.89 g/cm³", "Neighbours: Cu has 2 N at 1.77 Å (180° apart). N1 has 2 N at 1.17 Å (180° apart). N2 has 1 N at 1.17 Å and 1 Cu at 1.77 Å (N–N–Cu 163°).", "The strongest bonds, judged by their lengths, form chains, and the shortest contact between those is Cu–N at 5.63 Å.", "DFT ends in this structure from the starting structure.", "Formation energy: 0.555 eV per atom, from fcc Cu (space group Fm-3m) and N₂ molecules.", "Magnetism: no moments survive from a start with parallel spins.", "Band gap (AM05): 2.82 eV, direct, at Γ."]}, "run_times": {"this_calculation": ["The learned potential PET-MAD, first guess at the structure, which DFT may not use (16 atoms): 13 s on 4 vCPUs (Intel Xeon).", "VASP, AM05 single point, 2 runs (16 atoms, 32 k-points, spin-polarised, light settings): 35 to 44 s each on 32 vCPUs (AMD EPYC).", "The learned potential PET-OMat, finite-difference Hessian to precondition DFT's relaxation, 9 runs (16 atoms): 9 to 15 s each on 4 vCPUs (AMD EPYC), summing to 1.7 min.", "VASP, AM05 relaxation, unconverged, 4 runs (16 atoms, 26 steps): from 5.5 min (3×3×3 k-mesh) to 90 min (24 k-points) on 32 vCPUs, summing to 2.3 h.", "VASP, AM05 relaxation, 5 runs (16 atoms): from 26 min (3×3×3 k-mesh, 5 steps) to 78 min (12 k-points, 5 steps) on 32 vCPUs (AMD EPYC), summing to 3.7 h.", "VASP, AM05 single point with band energies (16 atoms, 12 k-points, bands at 41 k-points): 19 min on 32 vCPUs (AMD EPYC).", "Together these used 203 vCPU-hours."]}}